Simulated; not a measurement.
{"formula": "CsErP2O7", "space_group": "P2_1/c", "property": "lattice thermal conductivity", "of": {"temperature_K": 600}, "method": {"name": "the phonons' Boltzmann equation with three-phonon, four-phonon and isotope scattering, and wave-like tunnelling between branches, on forces from r²SCAN", "program": "Our DFT code, phono3py 4.13 and FourPhonon 1.3, with our own scripts for the force constants", "known_error": "In our tests near 300 K, some in PBEsol, crystals that were too anharmonic for this method or had imaginary modes came out at 0.3 to 4 times the measured value."}, "notes": ["The crystal is taken as perfectly ordered, and any mixing of its elements on one kind of site, as in a solid solution, would usually lower the conductivity, and greatly if their masses differ widely.", "Wavevectors q are in the reciprocal axes of the conventional cell.", "Our tests of these vibrations against measurement had no crystal with a partly filled 4f shell in the core.", "The remaining notes are on the crystal's structure and ground state.", "Er is calculated as trivalent, with its 4f electrons held in the core, so their moment and levels are left out. Its PAW file is pslibrary's, regenerated with an added f projector that was set by agreement with VASP.", "The gap in r²SCAN is usually too narrow, but the 4f levels that are left out, above all Pr's and Tb's, can really lie inside a wide gap, and make the real one narrower still."], "caution": "Some of these results are doubtful; see the notes after them.", "structure": {"cell": {"a": 7.912, "b": 10.836, "c": 8.769, "beta": 104.43}, "sites": [["Cs", "4e", 0.1972, 0.19, 0.0528], ["Er", "4e", 0.2368, 0.5993, 0.2545], ["P", "4e", 0.1309, 0.5966, 0.8236], ["P", "4e", 0.4255, 0.6299, 0.6834], ["O", "4e", 0.0024, 0.503, 0.73], ["O", "4e", 0.0856, 0.7268, 0.761], ["O", "4e", 0.1512, 0.5869, 0.9985], ["O", "4e", 0.3185, 0.5606, 0.7941], ["O", "4e", 0.3255, 0.6052, 0.5151], ["O", "4e", 0.3956, 0.0701, 0.773], ["O", "4e", 0.4374, 0.7344, 0.2279]], "relaxed_in": "r²SCAN", "starting_structure": "a calculated one from the Materials Project"}, "values": {"conductivity_W_per_m_K": null}, "ground_state": {"method": "r²SCAN", "program": "our DFT code", "energy_above_hull_meV_per_atom": 0, "magnetic_order_without_4f_moments": "none"}, "notes_on_the_results": {"notes": ["The conductivity isn't settled, since the calculation gives its phonons a mean width of 9.8% of their frequencies, which is too wide for the method, whose limit is 8%. That width may be the method's error, since the crystal has stiff bonds, with phonons up to 1231 cm⁻¹, and where such bonds swing, as in a molecular ion, this method can overstate four-phonon scattering. Without four-phonon scattering, whose calculated rates are unsure once they are so high, the mean width would be 4.5%. The fitted force constants give no imaginary phonon.", "The solution itself came to 0.66 W/(m K), as a mean over directions. That and the figures below may be far off, and count as no values. In our tests, crystals that were too anharmonic mostly came out at 0.4 to 0.9 times their measured conductivities, but CuI at 4 times. The force constants were fitted to the forces in 70 randomly displaced supercells, with Born charges found by perturbation theory in our DFT code with r²SCAN.", "By direction, the solution came to 0.65 W/(m K) along a, 0.60 along b and 0.73 along c.", "The heat capacity is 2.18 MJ/(m³ K). In displacements as large as classical thermal motion's, the cubic forces are 19% of the harmonic ones. The strongest bonds set that figure, which says little of a loosely held atom. Over all the modes, most of which carry little heat, the phonons' widths are on average 9.8% of their frequencies, and would be 4.5% without four-phonon scattering. Four-phonon collisions make 39% of the scattering of those that carry the heat.", "Half of the heat is carried by phonons below 36 cm⁻¹, and nine tenths below 538, in a spectrum that reaches 1231 and whose widest gap runs from 748 to 909. Half is carried by free paths of over 2.7 nm, in modes that hold 0.68% of the heat capacity. Half is carried by phonons that are faster than 1.8 km/s, and half by those that live longer than 1.9 ps. These medians follow whichever modes still carry the heat, so more scattering can raise them.", "By frequency, in steps of 100 cm⁻¹ from zero, the shares of the heat are 73, 8, 2, 3, 3, 5, 0, 0, 0 and 3%, with 4% above 1000. By branch, counted from the lowest at each wavevector, the first 6 carry 18, 25, 11, 2, 1 and 1%, and the other 126 together 42%.", "These are the 8 modes with the largest shares of the heat on this mesh of 125 wavevectors, each with its number of equivalent wavevectors, its frequency, speed and lifetime, and their joint share: branch 2 at q = (0, 1/5, 0), ×2, 21 cm⁻¹, 3.1 km/s, 10 ps, 5.2%; branch 2 at q = (1/5, 1/5, 0), ×4, 24 cm⁻¹, 2.1 km/s, 7.7 ps, 4.2%; branch 1 at q = (0, 1/5, 1/5), ×4, 26 cm⁻¹, 2.4 km/s, 5.0 ps, 3.3%; branch 2 at q = (1/5, 0, 0), ×2, 27 cm⁻¹, 2.9 km/s, 4.7 ps, 3.2%; branch 3 at q = (0, 0, 1/5), ×2, 36 cm⁻¹, 3.9 km/s, 2.4 ps, 2.6%; branch 3 at q = (1/5, 0, 0), ×2, 34 cm⁻¹, 3.9 km/s, 2.0 ps, 2.5%; branch 3 at q = (0, 1/5, 0), ×2, 25 cm⁻¹, 3.5 km/s, 3.8 ps, 2.5%; branch 1 at q = (1/5, 1/5, 0), ×4, 21 cm⁻¹, 1.8 km/s, 5.7 ps, 2.3%. The modes nearest Γ also stand for the longer waves that the mesh misses, so their shares, and those of the lowest frequencies, depend on the mesh. The four-phonon rates are sampled at random, so the lifetime and share of a mode that is scattered mostly that way can be far off.", "It would be 31% higher without four-phonon scattering, the same with one isotope of each element, and the same by relaxation times, which treat every collision as resisting the flow. Tunnelling between modes gives 64% of it, or 0.42 W/(m K), which is left out of the shares of the heat above. Our own correction for the longest sound waves, which phono3py's mesh samples poorly, gives 6% of the conductivity. In grains of 100 nm, whose walls scatter every phonon, it is 0.64 W/(m K), or 97% as much. That includes 0.42 W/(m K) of tunnelling, which was calculated again with the walls' scattering added to the modes' widths. Of the heat in those grains, tunnelling aside, half is carried below 40 cm⁻¹ and nine tenths below 539, and the lowest three branches carry 51%. With tunnelling, the conductivity within such a grain is 0.63 W/(m K) along a, 0.58 along b and 0.72 along c. Tunnelling isn't calculated again for the mean values without four-phonon scattering and with one isotope of each element, but is held at 0.42 W/(m K).", "By the fitted force constants, the lowest optical mode at Γ is 42 cm⁻¹, with 86% of its kinetic energy on Cs; and the lowest mode of the waves that double the cell, at q = (0, 1/2, 0), is 31 cm⁻¹, moving the atoms mostly along c, with 40% of its kinetic energy on Cs, 29% on Er, 21% on O and 10% on P. Under 40 cm⁻¹ the fit can be off by tens of cm⁻¹, and can hide a weak instability. A mode can be low because its atoms are heavy, so these shares needn't show which atom is held most loosely.", "At 600 K its phonons are strongly damped. Heat then also shifts their frequencies, which is left out, and can change the value by a third or more. The widths and the four-phonon share may be too high, and the conductivity too low, since the crystal has stiff bonds, with phonons up to 1231 cm⁻¹, and where such bonds swing, as in a molecular ion, this method can overstate four-phonon scattering. The 4f levels of Er, which scatter phonons and hold heat in a real crystal, are left out.", "A separate calculation of its harmonic spectrum, by frozen waves, found no imaginary mode at its own wavevectors."]}, "run_times": {"this_property": ["Drawing of randomly displaced supercells: 5 s on 4 vCPUs (AMD EPYC).", "Our DFT code, r²SCAN single point, 74 runs: from 8 s (132 atoms, 2 k-points) to 72 s (220 atoms, 2 k-points) on 16 vCPUs, summing to 31 min.", "Our DFT code, r²SCAN DFPT permittivity and Born charges with their ground state (44 atoms, 16 k-points): 4.9 min on 16 vCPUs (AMD EPYC).", "phono3py and FourPhonon, phonon Boltzmann transport with three-phonon scattering and randomly sampled four-phonon processes, after a fit of force constants to given forces (44 atoms, 125 three-phonon q-points): 22 min on 16 vCPUs (Intel Xeon).", "Together these used 15 vCPU-hours."]}}